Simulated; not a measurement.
{"formula": "Na3NiPd3O8", "space_group": "C2/m", "property": "band gap", "method": {"name": "HSE06, without phonons or spin–orbit coupling", "program": "dft", "known_error": "In our tests on 44 magnetic insulators of 3d metals, HSE06 missed the measured gap, mostly an edge of absorption, by 0.7 eV on average, and was usually too wide."}, "notes": ["Whether the gap is direct is judged in the zone of the magnetic cell, which is twice as large as the crystal's primitive cell and folds its bands.", "The remaining notes are on the crystal's structure and ground state.", "r²SCAN+U can choose the wrong magnetic order, or give one to a crystal that really has none."], "caution": "Some of these results are doubtful; see the notes after them.", "values": {"band_gap_eV": 1.81, "gap_type": "direct", "least_direct_gap_eV": 1.81, "sizes_of_the_largest_moments_within_atomic_spheres_μB": {"Ni": 1.7, "Pd": 0.58, "O": 0.14}}, "structure": {"cell": {"a": 10.783, "b": 6.048, "c": 6.322, "beta": 122.88}, "sites": [["Na", "2a", 0, 0, 0], ["Na", "4e", 0.25, 0.25, 0], ["Ni", "2c", 0, 0, 0.5], ["Pd", "2d", 0, 0.5, 0.5], ["Pd", "4f", 0.25, 0.25, 0.5], ["O", "4i", 0.2315, 0, 0.695], ["O", "4i", 0.247, 0, 0.2852], ["O", "8j", 0.0264, 0.2531, 0.3111]], "relaxed_in": "r²SCAN+U (U = 2.4 eV on Ni)", "starting_structure": "a calculated one from the Alexandria database"}, "ground_state": {"method": "r²SCAN+U", "program": "dft", "energy_above_hull_meV_per_atom": 66, "band_gap_eV": 0.7, "magnetic_order": "antiferromagnetic"}, "notes_on_the_results": {"notes": ["HSE06 can hold up moments and open a false gap in a compound of a 4d or 5d metal that is really a metal, as many ruthenates and molybdates are."]}, "run_times": {"this_property": ["HSE06 single point with band energies (30 atoms, 24 k-points, bands at 5 k-points, spin-polarised): 3.7 min on 16 vCPUs (Intel Xeon)."]}}